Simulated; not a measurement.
{"formula": "Cs2TeI6", "space_group": "Fm-3m", "property": "doping limits", "method": {"name": "r²SCAN+rVV10 supercells of the charged native defects, at one k-point, corrected for their size, and set against HSE06's band edges", "program": "VASP 6.6.1, with our DFT code for the band edges and the permittivity, and pydefect 0.10.1 for the correction", "known_error": "Where two crystals' limits differed by 0.75 eV or more, the one with the lower value had reached the higher measured carrier density in 26 of 26 p-type pairs, mostly against three oxides, and 36 of 47 n-type ones, and in wide gaps the limits can be too hopeful by 0.7 eV or more."}, "notes": ["A limit is the Fermi level at which the first of these native defects costs nothing, and says nothing of whether a dopant dissolves or is shallow. The growth may be as rich in I as the element is at 0 K, and isn't limited by the hot gas.", "The remaining notes are on the crystal's structure and ground state.", "The gap of a halide in r²SCAN+rVV10 is typically 25 to 35% too narrow, by our tests.", "With spin–orbit coupling a gap in r²SCAN+rVV10 is usually too narrow, so it needn't be nearer the real one than the gap without."], "values": {"host_band_gap_eV": 1.77, "p_type_limit_above_valence_band_eV": null, "n_type_limit_below_conduction_band_eV": null, "growth_for_these_limits": "the best for each doping"}, "structure": {"cell": {"a": 11.683}, "sites": [["Cs", "8c", 0.25, 0.25, 0.25], ["Te", "4a", 0, 0, 0], ["I", "24e", 0.252, 0, 0]], "relaxed_in": "r²SCAN+rVV10", "starting_structure": "a calculated one from the Materials Project"}, "ground_state": {"method": "r²SCAN+rVV10", "program": "our DFT code", "energy_above_hull_meV_per_atom": 0, "magnetic_order": "none"}, "notes_on_the_results": {"notes": ["The limits are from vacancies of Cs, Te and I; the vacancy of a whole TeI₆ ion; interstitial Cs, Te and I; the antisites I on Cs, I on Te, Cs on I, Te on I, Te on Cs and Cs on Te. Net charges are in brackets, with any spin. With its electrons paired, each is taken at its usual charges, or, if it has none, at growing charges of both signs, up to one that is too great for it, and beyond 4 only as far as its ions' full charges lead. Unpaired electrons are tried where one of those states has a level for them. A listed state needn't be the defect's stable one anywhere in the gap, and at a high charge may include carriers that the host traps beside it. No molecular ion was calculated as an interstitial. The supercell has 54 atoms, and its images lie 14.3 Å apart. There, at one mean-value k-point, away from Γ, VASP relaxed 70 defect structures with PBEsol, and then, with r²SCAN+rVV10, each defect's best at each charge that it held. A relaxation stops, often at its first step in the second functional, once it is predicted to gain under 4 meV more in the first or 8 meV in the second, and that gain is counted. One that runs out of steps may have up to 50 meV left. The size correction (after Kumagai and Oba) uses a static permittivity of 9.0.", "Aligned by the mean electrostatic potential, HSE06's valence-band top lies 0.19 eV below r²SCAN+rVV10's, and its conduction-band bottom 0.13 eV above r²SCAN+rVV10's, whose gap is 1.46 eV with the supercell's settings. These values leave out spin–orbit coupling, which narrows the ground state's gap by 0.23 eV. The chemical potentials are bounded by the crystal's competing phases, calculated in our DFT code with r²SCAN+rVV10 at 0 K. Any lower form of its own formula is ignored.", "p-type limit: not settled, since the whole cell rearranged around interstitial Te (6+), interstitial Te (4+), one form of I on Cs (2+), I on Cs (4+), Te on I (3+), Te on I (5+) and Te on Cs (5+), which might pin first. The structures that did settle put it at −0.23 eV or more, counted from the valence-band top into the gap. Only with the Fermi level at that value would the I vacancy (+) cost nothing. This is with chemical potentials, counted from the elements at 0 K, of −3.85 eV for Cs, −0.89 eV for Te and 0.00 eV for I, in equilibrium with elemental I and solid CsI₄ from the Materials Project.", "In that growth, with the Fermi level at the valence-band top, the formation energies, in the order in which the donors would pin it, are 0.23 eV for the I vacancy (+), 0.24 eV for interstitial I (+), 0.78 eV for Cs on I (2+), 0.96 eV for I on Cs (2+), 1.53 eV for I on Cs (3+, spin 1/2), 1.71 eV for Te on Cs (3+), 1.16 eV for the TeI₆ vacancy (2+), 1.40 eV for Te on Cs (2+, spin 1/2), 0.75 eV for I on Te (+), 1.62 eV for Te on I (2+, spin 1/2), 1.04 eV for I on Cs (+, spin 1/2), 1.34 eV for interstitial Cs (+), 1.36 eV for Cs on I (+, spin 1/2) and 1.63 eV for Te on I (+). Where a defect costs more at a greater charge, by these energies it never takes that charge with the Fermi level in the gap. Around the I vacancy (+), its nearest Te (at first 2.94 Å away) moves about 0.15 Å outwards.", "n-type limit: not settled, since the whole cell rearranged around I on Te (5−), which might pin first. The structures that did settle put it at −0.26 eV or more, counted from the conduction-band bottom into the gap. Only with the Fermi level at that value would the Cs vacancy (−) cost nothing. This is with chemical potentials, counted from the elements at 0 K, of −3.26 eV for Cs, 0.00 eV for Te and −0.34 eV for I, in equilibrium with elemental Te and solid CsI from the Materials Project.", "In that growth, with the Fermi level at the conduction-band bottom, the formation energies, in the order in which the acceptors would pin it, are 0.26 eV for the Cs vacancy (−), 0.40 eV for Te on I (−), 0.51 eV for the I vacancy (−), 2.50 eV for the Te vacancy (4−), 2.57 eV for I on Cs (4−), 1.98 eV for Cs on Te (3−), 2.03 eV for I on Cs (3−, spin 1/2), 1.52 eV for I on Cs (2−), 2.33 eV for I on Te (3−), 2.34 eV for the Te vacancy (3−, spin 1/2), 2.12 eV for I on Te (2−, spin 1/2), 2.44 eV for Cs on Te (2−, spin 1/2), 1.35 eV for I on Cs (−, spin 1/2), 1.68 eV for interstitial I (−) and 2.09 eV for I on Te (−). Where a defect costs more at a greater charge, by these energies it never takes that charge with the Fermi level in the gap. Around the Cs vacancy (−), its 12 nearest I (at first 4.13 Å away) move about 0.05 Å outwards.", "I on Cs (4+), I on Te (3+), I on Te (2+), Cs on I (4+) and Cs on I (3+) are left out, since each doesn't hold that charge here, and takes electrons from the valence band or from distant atoms. Cs on I (2−), Cs on I (−), Te on I (3−) and Te on I (2−) are left out, since each doesn't hold that charge here, and gives electrons to the conduction band or to distant atoms. Whether a defect holds a charge was tested only in PBEsol or r²SCAN, so a state that is left out might be held with the Fermi level between r²SCAN's band edge and HSE06's. A hole or an electron in a wide orbital that is made of a band's own states is taken to move with that band's edge from r²SCAN to HSE06. The formation energies above include that change, which is 0.19 eV for I on Cs (+, spin 1/2) and 0.19 eV for I on Cs (3+, spin 1/2)."]}, "run_times": {"this_property": ["Our DFT code, r²SCAN single point, 2 runs (9 atoms): 7 s (3×3×3 k-mesh) and 9 s (5×5×5 k-mesh) on 4 vCPUs (Intel Xeon).", "Our DFT code, r²SCAN single point with band energies, 3 runs (9 atoms, 3×3×3 k-mesh): from 9 s (bands at 15 k-points) to 11 s (bands at 22 k-points) on 4 vCPUs (Intel Xeon), summing to 30 s.", "Our DFT code, HSE06 single point (9 atoms, 4×4×4 k-mesh): 51 s on 16 vCPUs (Intel Xeon).", "Our DFT code, r²SCAN single point with band energies (9 atoms, 4×4×4 k-mesh, bands at 4 k-points): 11 s on 4 vCPUs (Intel Xeon).", "Our DFT code, r²SCAN DFPT Γ-point phonons, permittivity and Born charges with their ground state (9 atoms, 4×4×4 k-mesh, further k-points of its own for the field's response): 54 s on 16 vCPUs (Intel Xeon).", "pydefect, finite-size charge corrections, 101 runs: 2 to 3 s each on 4 vCPUs, summing to 4.2 min.", "Its runs, timed or not, include those on the perfect crystal, and any on an element, but not those behind its hull of competing phases."]}}